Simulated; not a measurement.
{"what": "Modifying a surface, as before an etch: added S, on bare Au(100)", "coverage": "12 S atoms in the cell, which is 8.9 per nm², or 3/4 for each (1×1) cell of the unreconstructed face", "series": "The coverage changes, through 1, 4, 8, 12, 16 and 24 in the cell.", "method": "Plane-wave PAW DFT in our DFT code, with a smooth cutoff centred on 570 eV, a Γ-centred 3×3 mesh, a dipole correction, and Gaussian smearing of 0.2 eV, extrapolated to zero. Slabs and gases were relaxed in r²SCAN+rVV10. RPBE and rev-vdW-DF2 are single points on the r²SCAN+rVV10 structures and lattice, and of those only rev-vdW-DF2 has dispersion. The cell keeps the untreated lattice, so a modified layer can be strained. Energies have no zero-point, thermal or spin–orbit terms, and none is a barrier. Each slab's energy had a search for lower electronic states, spin-polarised ones included. Each gas is the lowest of a few shapes, in each functional's own lowest spin, which needn't be the measured ground state.", "starting_surface": "Au₈₀, over 134.5 Å². The slab was cut from the bulk crystal, with 5 atomic layers. The lowest 2 are held at the bulk's places. It lacks any reconstruction that needs a larger cell or another number of atoms, which the real clean face can have.", "search": "Basin hopping with short anneals, on the learned potentials PET-MAD-XS and PET-MAD-S (1.6), which have no spin, tried 18,700 structures, with the added atoms on the surface, in its bonds and beneath it. From the lowest, 200 more were tried on another learned potential. The lowest structures on like materials, at a lower coverage (repeated at other sites) and with other added elements were also tried here, first on a learned potential. The surface's own atoms could move, but none was added or lost. A structure didn't count if a molecule had come off, if two like added atoms had bonded, if one lay among the held atoms, or if it stood over 6 Å above the starting top. DFT calculated 19 of them and relaxed 13, with PET-MAD-S choosing the optimiser's steps. DFT ranked them without spin, apart from the few that had a search for lower states. The lowest in this cell needn't be the real surface's form, nor one that it can reach.", "known_errors": "This kind's check against measurements passed for structures, and missed for energies and levels. In r²SCAN+rVV10, 25 bond lengths of adatoms on metals, Si and Ge were off by a mean 1.3% (0.03 Å), and the commonest site was right in all 30 layers, though for I on Ni(100) the lowest structure was a rebuilt one, and not the measured overlayer. It overbound H, O, Cl and I on metals by a mean 12% of the bond to the free atom (0.41 eV in 14 cases, against a mark of 8%), and by 28% in the four with a halogen. On those 14, rev-vdW-DF2 erred by 12% and RPBE by 5%. They take the lowest calculated coverage, which can be below the measured one. In r²SCAN+rVV10, eight changes of a work function, ionisation energy or electron affinity were off by a mean 38% (0.51 eV, against a mark of 25%), and 11 of 12 measured signs were right. The largest error was 87% (2.6 eV), for O on diamond, where the search found a rebuilt layer that the real surface needn't have. Against nine measured enthalpies of reactions among main-group gases, the bare electronic energies were off by a mean 2% (0.16 eV) in r²SCAN+rVV10, 8% in RPBE, 5% in rev-vdW-DF2 and 2% in HSE06. Against four of tungsten's fluorides, which also lack spin–orbit coupling, r²SCAN+rVV10 overbound by a mean 7% (0.9 eV). Removal energies haven't been checked against measurements, and aren't etch rates. They can jump by several eV between coverages, with how well the hole heals. Of about 1,600 whose remaining atoms another calculation also reached, a fifth were over 10% lower with the rest in its lowest known form. RPBE's removal energies can be far below the others'. In one test each on Si, TiN and HfO₂, relaxing the slabs in RPBE at its own volume raised them by 1, 5 and 19% (up to 0.65 eV), which closed under a fifth of that difference. A second search, twice as hard and from another seed, ended over 0.05 eV a cell above or below the first in 3 of 78 plain overlayers, and in 33 of 76 rebuilt layers. Those 33 differed by a median 3% of the mean reaction energy (0.04 eV), and four by over 10%. On the same structures and one k-point, VASP differed from our DFT code by a mean 0.7% in both 173 reaction energies (0.01 eV) and 100 removal energies (0.03 eV). Lower structures can still have been missed. A rebuilt layer's shift of levels depends on the structure that its search ended in, which all the methods share. In 76 such layers a second search moved it by a mean 22% (0.24 eV) in r²SCAN+rVV10, and by up to 2 eV, with a change of sign. It moved 78 plain overlayers' shifts by a mean 4%, and seven of those by 0.05 to 0.5 eV.", "lowest_structure_in_r²SCAN+rVV10": "Back bonds broken in the cell: 40. Added atoms that lie beneath a neighbour: 4. Atoms other than H, N, O, S and halogens that lie over 1.2 Å from the starting places that they best match: 12 Au (up to 2.8 Å; 4 lifted by over 1.5 Å, and at most 2.8). With so many moved, another matching of the atoms could give far fewer broken and new bonds. New bonds among the surface's own atoms: 4 Au–Au.", "reaction_energies_eV (negative is downhill)": [{"reaction": "1/2 S₂(g) → S(surface)", "mean_from_the_starting_surface": {"r²SCAN+rVV10": -1.06, "RPBE": -0.59, "rev-vdW-DF2": -1.0}, "methods_on_its_sign": "they agree", "mean_from_8_to_12_in_the_cell": {"r²SCAN+rVV10": -0.63, "RPBE": -0.16, "rev-vdW-DF2": -0.64}}, {"reaction": "S(g) → S(surface)", "mean_from_the_starting_surface": {"r²SCAN+rVV10": -3.48, "RPBE": -2.93, "rev-vdW-DF2": -3.46}, "methods_on_its_sign": "they agree"}, {"reaction": "H₂S(g) → S(surface) + H₂(g)", "mean_from_the_starting_surface": {"r²SCAN+rVV10": -0.24, "RPBE": 0.18, "rev-vdW-DF2": -0.23}, "methods_on_its_sign": "they disagree, though the two with dispersion agree"}], "taking_off_an_atom": {"about": "The energy to take one atom of the surface into the gas, alone or with ligands from within 5 Å. PET-MAD-S ranked up to 12 unlike atoms that have enough within that reach, mostly with only their own and the nearest others, and DFT relaxed what the easiest of those left behind. That had no further search, so each value is an upper bound on its reaction's energy in this cell. A lone atom was taken from a modified site. Bonds and moves are net changes, since a like atom can drop into the hole. Only these products were tried.", "from_this_surface": [{"leaves_as": "Au(g)", "its_unpaired_electrons_in_r²SCAN+rVV10": 1, "energy_eV": {"r²SCAN+rVV10": 3.53, "RPBE": 2.21, "rev-vdW-DF2": 3.1}, "methods_on_the_sign": "they agree", "bonds_cut": {"Au–Au": 2, "Au–S": 2}, "net_bonds_gained_by_the_rest": {"S–S": 1, "Au–S": -1}, "atoms_tried": 4, "largest_move_of_the_rest_Å": 2.14}], "from_the_starting_surface": [{"leaves_as": "Au(g)", "its_unpaired_electrons_in_r²SCAN+rVV10": 1, "energy_eV": {"r²SCAN+rVV10": 4.23, "RPBE": 2.85, "rev-vdW-DF2": 3.81}, "methods_on_the_sign": "they agree", "bonds_cut": {"Au–Au": 8}, "atoms_tried": 1, "largest_move_of_the_rest_Å": 0.12}]}, "the_modified_layer": {"about": "All in r²SCAN+rVV10, as means over each group. For the surface's own atoms, two numbers are the values before and after the modification. Bonds are judged by distance. A back bond joins two of the starting surface's atoms, other than H and terminal groups, and counts as broken once it's 25% longer or another atom has gone into it. ICOHP (more negative for a stronger covalent bond, and not a bond energy) and the bond order ICOBI come from our DFT code's own, still provisional projection, and compare only between bonds of the same elements. Bader's charges are left out where their basins are in doubt. Löwdin's depend on the projection, and show only trends.", "added_atoms": [{"atoms": "8 S, bonded to 3 Au", "height_over_those_Å": 1.06, "Bader_charge_e": -0.28, "Löwdin_charge_e": -0.45, "S–Au": {"length_Å": 2.356, "range_Å": [2.29, 2.49], "ICOHP_eV": -2.72, "ICOBI": 0.44}}, {"atoms": "4 S, bonded to 4 Au, with at least one of those over 0.6 Å above it", "height_over_those_Å": 0.58, "Bader_charge_e": -0.31, "Löwdin_charge_e": -0.49, "S–Au": {"length_Å": 2.431, "range_Å": [2.37, 2.47], "ICOHP_eV": -2.09, "ICOBI": 0.32}}], "lowest_and_highest_added_atom_over_the_starting_top_Å": [-0.13, 2.95], "mean_distance_to_the_nearest_like_added_atom_Å": {"S": 3.38}, "the_surface's_atoms": [{"atoms": "12 Au, bonded to 1 S of the added atoms", "rise_Å": -0.04, "Bader_charge_e": [0.01, 0.08], "change_of_Löwdin_charge_e": 0.13, "back_bonds_an_atom": {"before": 10.7, "kept": 8.7, "broken": 2.0, "new": {"Au": 0.3}}, "kept_back_bonds": {"to": "Au", "length_Å": [2.896, 2.932], "ICOHP_eV": [-0.67, -0.63], "ICOBI": [0.099, 0.093]}}, {"atoms": "4 Au, bonded to 2 S of the added atoms", "rise_Å": 0.54, "Bader_charge_e": [-0.04, 0.17], "change_of_Löwdin_charge_e": 0.32, "back_bonds_an_atom": {"before": 8.0, "kept": 5.0, "broken": 3.0}, "kept_back_bonds": {"to": "Au", "length_Å": [2.893, 2.968], "ICOHP_eV": [-0.73, -0.47], "ICOBI": [0.121, 0.069]}}, {"atoms": "4 lifted Au, bonded to 2 S of the added atoms", "rise_Å": 2.78, "Bader_charge_e": [-0.05, 0.19], "change_of_Löwdin_charge_e": 0.35, "back_bonds_an_atom": {"before": 8.0, "kept": 2.0, "broken": 6.0}, "kept_back_bonds": {"to": "Au", "length_Å": [2.899, 2.9], "ICOHP_eV": [-0.83, -0.56], "ICOBI": [0.142, 0.099]}}, {"atoms": "4 Au, bonded to 3 S of the added atoms", "rise_Å": 0.72, "Bader_charge_e": [-0.05, 0.26], "change_of_Löwdin_charge_e": 0.51, "back_bonds_an_atom": {"before": 8.0, "kept": 5.0, "broken": 3.0, "new": {"Au": 1.0}}, "kept_back_bonds": {"to": "Au", "length_Å": [2.892, 3.088], "ICOHP_eV": [-0.74, -0.41], "ICOBI": [0.121, 0.067]}}], "broken_back_bonds_in_the_cell": 40}, "levels_eV": {"work_function_before_and_after": {"r²SCAN+rVV10": [5.12, 5.81], "RPBE": [4.85, 5.5], "rev-vdW-DF2": [5.31, 5.79]}, "its_change": {"r²SCAN+rVV10": 0.68, "RPBE": 0.65, "rev-vdW-DF2": 0.49}}, "other_structures": {"others_that_r²SCAN+rVV10_relaxed_to_within_0.01_to_0.2_eV_a_cell": 0, "some_with_other_sites_or_bonds (which needn't be the next lowest)": [{"r²SCAN+rVV10_energy_above_this_one_eV_a_cell": 0.97, "added_atoms": "6 S bonded to 4 Au, with at least one of those over 0.6 Å above it; 4 S bonded to 3 Au; 2 S bonded to 4 Au. Broken bonds of the surface's own: 66."}]}, "structure": {"about": "Relaxed in r²SCAN+rVV10, in Cartesian Å, and without its 48 deepest atoms.", "cell": [[11.597, 0.0, 0.0], [0.0, 11.597, 0.0], [0.0, 0.0, 28.0]], "added": ["S 8.37 5.92 13.13", "S 8.37 0.13 13.13", "S 0.33 8.82 13.13", "S 0.33 3.03 13.13", "S 2.95 1.35 11.85", "S 5.75 4.25 11.85", "S 5.75 10.05 11.85", "S 2.95 7.15 11.85", "S 11.30 10.15 10.05", "S 11.30 4.35 10.05", "S 9.00 1.45 10.05", "S 9.00 7.25 10.05"], "others": ["Au 10.13 10.26 12.96", "Au 10.13 4.46 12.96", "Au 10.17 7.36 12.96", "Au 10.17 1.56 12.96", "Au 7.24 0.02 10.90", "Au 7.24 5.82 10.90", "Au 1.46 2.92 10.90", "Au 1.45 8.72 10.90", "Au 1.48 11.57 10.72", "Au 7.21 2.87 10.72", "Au 1.48 5.77 10.72", "Au 7.21 8.67 10.72", "Au 4.56 1.43 10.11", "Au 4.56 7.23 10.11", "Au 4.14 4.33 10.11", "Au 4.14 10.13 10.11", "Au 2.78 2.87 8.25", "Au 2.78 8.66 8.25", "Au 5.91 5.76 8.25", "Au 5.91 11.56 8.25", "Au 8.71 11.53 8.15", "Au 8.71 5.73 8.15", "Au 11.58 8.63 8.15", "Au 11.58 2.83 8.15", "Au 2.89 5.79 8.14", "Au 5.80 2.89 8.14", "Au 2.89 11.59 8.14", "Au 5.80 8.69 8.14", "Au 0.01 5.86 8.12", "Au 0.01 0.06 8.12", "Au 8.69 8.76 8.12", "Au 8.69 2.96 8.12"]}, "run_times": ["r²SCAN+rVV10 relaxation of the starting surface in our DFT code, with other functionals' single points (80 atoms): 1,830 s on 16 vCPUs (AMD EPYC).", "r²SCAN+rVV10 relaxations of a gas in our DFT code, with other functionals' single points, 5 runs (1 to 3 atoms): 29 to 671 s each on 8 vCPUs (AMD EPYC).", "relaxations with the treatment undone, on the learned potential PET-MAD-S (1.6): 18 s on 32 vCPUs (AMD EPYC).", "r²SCAN+rVV10 relaxations of the surfaces that products leave behind, in our DFT code, with other functionals' single points, 2 runs (79 to 91 atoms): 999 to 1,247 s each on 32 vCPUs (AMD EPYC).", "basin hopping on the learned potentials PET-MAD-XS and PET-MAD-S (1.6), 2 runs (92 atoms): 1,967 to 2,942 s each on 16 vCPUs (AMD EPYC, Intel Xeon).", "random changes to structures, with no calculation: 6 s on 4 vCPUs (AMD EPYC).", "relaxations with a learned potential, and not DFT, 3 runs (92 atoms): 2 to 11 s each on one shared H100.", "r²SCAN+rVV10 relaxations of a coverage's candidates in our DFT code, with other functionals' single points (92 atoms): 4,392 s on 32 vCPUs (AMD EPYC)."]}